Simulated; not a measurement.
{"formula": "FeAs2", "space_group": "Pnnm", "property": "point defect", "of": {"defect": "P on As's site"}, "method": {"name": "r²SCAN supercell at one k-point, searched from several starting structures in PBEsol, corrected for its size, and set against HSE06's band edges", "program": "VASP 6.6.1, with our DFT code for the band edges and the permittivity, and pydefect 0.10.1 for the correction"}, "notes": ["Charges from +2 to −2 were calculated, in a supercell of 48 atoms whose images lie 9.8 Å apart. There, at one mean-value k-point, away from Γ, VASP relaxed 18 defect structures with PBEsol, and then, with r²SCAN, the best at each charge that the defect held. A relaxation stops, often at its first step in the second functional, once it is predicted to gain under 4 meV more in the first or 8 meV in the second, and that gain is counted. One that runs out of steps may have up to 50 meV left. The size correction (after Kumagai and Oba) uses a static permittivity of 31 to 42 by axis."], "caution": "Some of these results are doubtful; see the notes after them.", "structure": {"cell": {"a": 5.25, "b": 5.966, "c": 2.873}, "sites": [["Fe", "2a", 0, 0, 0], ["As", "4g", 0.1787, 0.363, 0]], "relaxed_in": "r²SCAN", "starting_structure": "a measured one from the Crystallography Open Database"}, "values": {"host_band_gap_eV": 1.31, "stable_charges": [1, 0, -1], "transition_levels": [{"charges": "+1/0", "above_valence_band_eV": 0.55, "below_conduction_band_eV": 0.76}, {"charges": "0/-1", "above_valence_band_eV": 0.89, "below_conduction_band_eV": 0.42}], "formation_energy_with_fermi_level_at_valence_band_top_eV": {"+2": -0.05, "+1": -0.35, "0": 0.2, "-1": 1.08}, "formation_energy_with_fermi_level_in_mid_gap_eV": 0.2, "growth_for_these_energies": {"favours_the_defect": "most", "chemical_potentials_from_elements_at_0_K_eV": {"P": -0.5, "As": 0.0}, "in_equilibrium_with": ["elemental As", "solid FeP from the Materials Project"]}, "unpaired_electrons": {"+1": 1, "0": 0, "-1": null}, "capture_of_a_carrier": {"charge_before": 1, "captures": "electron", "zero_phonon_line_eV": 0.76, "relaxation_energy_eV": 0.17, "mean_phonon_energy_meV": 32, "huang_rhys_factor": 5.3, "classical_barrier_to_nonradiative_capture_eV": 0.5, "emission_peak_if_radiative_eV": 0.59, "emission_width_at_300_K_eV": 0.24}}, "ground_state": {"method": "r²SCAN", "program": "our DFT code", "energy_above_hull_meV_per_atom": 0, "magnetic_order": "none"}, "notes_on_the_results": {"notes": ["Aligned by the mean electrostatic potential, HSE06's valence-band top lies 0.37 eV below r²SCAN's, and its conduction-band bottom 0.46 eV above r²SCAN's, whose gap is 0.48 eV with the supercell's settings. Unless it is said below, a deep level stays put while those edges move, so its depth changes by that edge's shift.", "At a charge of 0, it has 3 Fe at 2.28 to 2.31 Å and 3 As at 2.42 to 2.86 Å, where As had 3 Fe at 2.36 Å and 3 As at 2.49 to 2.87 Å. At a charge of −1, with one unpaired electron and 61% of the atoms' spin on two Fe, it has 3 Fe at 2.29 Å and 3 As at 2.42 to 2.88 Å, where As had 3 Fe at 2.36 Å and 3 As at 2.49 to 2.87 Å. At a charge of +1, with one unpaired electron, it has 3 Fe at 2.29 Å and 3 As at 2.41 to 2.88 Å, where As had 3 Fe at 2.36 Å and 3 As at 2.49 to 2.87 Å.", "At a charge of +1 the defect can capture an electron from the conduction-band bottom, which frees 0.76 eV. The atoms then move, by 1.2 amu^½ Å in mass-weighted distance, and give 0.17 eV to phonons, so the emission peaks at 0.59 eV. Of that relaxation, 0.04 eV is the correction for the cell's size, mostly for the ions' polarisation beyond it. The motion and its forces are only those within the cell. By the forces that set off that motion, the phonons' mean energy is 32 meV, and so the Huang–Rhys factor is 5.3. That makes the band 0.17 eV wide at half its height in the cold, and 0.24 eV at 300 K. The two states' parabolas cross 0.50 eV up, which is the classical barrier to capture without light. Any error in HSE06's gap passes into these energies. Stiff modes rule the phonons' mean energy, so the Huang–Rhys factor is a lower bound. In our tests in GaN, this method's emission peaks were 0.15 to 0.9 eV too low.", "The spin isn't settled, since with three unpaired electrons the charge of −1 lies only about 0.11 eV higher than with one.", "With the Fermi level less than 0.35 eV above the valence-band top, or less than 0.23 eV below the conduction-band bottom, its energy is below zero, so it would form until it had pushed the Fermi level back.", "The level (0/−1) lies inside r²SCAN's own conduction band, and would leave the gap if it moved with that edge to HSE06's. Each charge's spin was chosen at a k-point that splits degenerate levels, and in PBEsol unless another came close there, so a higher one may be the true one. An electron that might trap itself beside it wasn't sought. Only the nearest neighbours are listed, so longer bonds may be left out. HSE06 may make the gap of a non-magnetic compound of Fe far too wide, as it does pyrite's by over 1 eV, so levels may lie nearer one edge or both than is given. The edges' error also passes into the formation energies of charged states, and of those with a shallow or localised carrier.", "The remaining notes are on the crystal's structure and ground state.", "At its size, the gap in r²SCAN is typically 20 to 40% too narrow, by our tests, and can be under half the real one."], "on_the_method": {"known_error": "This sort of defect wasn't checked systematically, but donors' levels deeper than 0.1 eV were 0.4 eV from measured ones on average, and anion vacancies' 0.6 eV; formation energies were 0.5 eV off for Schottky and Frenkel pairs, nearly all in halides, and a like calculation of neutral oxygen vacancies was 0.8 eV off."}}, "run_times": {"this_property": ["Our DFT code, r²SCAN single point (6 atoms, 108 k-points): 5 s on 4 vCPUs (AMD EPYC).", "Our DFT code, HSE06 single point with band energies (6 atoms, 250 k-points, bands at 5 k-points): 1.9 min on 16 vCPUs (AMD EPYC).", "Our DFT code, r²SCAN single point with band energies (6 atoms, 250 k-points, bands at 4 k-points): 8 s on 4 vCPUs (AMD EPYC).", "Our DFT code, r²SCAN DFPT Γ-point phonons, permittivity and Born charges with their ground state (6 atoms, 440 k-points, further k-points of its own for the field's response): 33 s on 16 vCPUs (AMD EPYC).", "pydefect, finite-size charge corrections, 23 runs: 2 to 3 s each on 4 vCPUs (AMD EPYC), summing to 50 s.", "Its runs, timed or not, include those on the perfect crystal, and any on an element, but not those behind its hull of competing phases."]}}